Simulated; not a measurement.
{"formula": "Sc5Ir4Sn", "space_group": "P4/mmm", "property": "plasma frequency and Fermi velocity", "method": {"name": "r²SCAN", "program": "The DFT code and BoltzTraP2 26.3.1", "known_error": "In our tests on 28 metals, its plasma frequencies missed the measured ones by 13% in the median and were mostly too high, most of all in the magnets Fe and FeSn, at 1.7 and 2.6 times the measured."}, "notes": ["BoltzTraP2 interpolated the bands from 312 irreducible k-points. The sums over the Fermi surface are at 300 K, without spin–orbit coupling. The plasma frequency is Drude's, unscreened. All electrons are taken to have one mean free path λ, which isn't calculated. Correlations that make electrons heavier are left out."], "structure": {"cell": {"a": 3.151, "c": 18.039}, "sites": [["Sc", "1a", 0, 0, 0], ["Sc", "2g", 0, 0, 0.1836], ["Sc", "2g", 0, 0, 0.3687], ["Ir", "2h", 0.5, 0.5, 0.0921], ["Ir", "2h", 0.5, 0.5, 0.2785], ["Sn", "1d", 0.5, 0.5, 0.5]], "relaxed_in": "r²SCAN", "starting_structure": "a calculated one from the Alexandria database"}, "values": {"plasma_frequency_eV": 3.7, "rms_fermi_velocity_1e5_m_per_s": 6.33, "resistivity_times_mean_free_path_1e-16_ohm_m2": 24.0, "lowest_plasma_frequency_eV": 3.53, "highest_plasma_frequency_eV": 3.78, "resistivity_times_mean_free_path_along_best_axis_1e-16_ohm_m2": 22.9, "resistivity_times_mean_free_path_along_worst_axis_1e-16_ohm_m2": 24.5}, "ground_state": {"method": "r²SCAN", "program": "dft", "energy_above_hull_meV_per_atom": 17, "magnetic_order": "none"}, "notes_on_the_results": {"notes": ["The plasma frequency is 3.78 eV in the ab plane and 3.53 along c, with a root mean square of 3.70. On their own k-mesh, these sums have 0.23 states per eV and atom at the Fermi level.", "The resistivity times λ is 24.5 × 10⁻¹⁶ Ω m² in the ab plane and 22.9 along c, with a harmonic mean of 24.0."]}, "run_times": {"this_property": ["r²SCAN single point with band energies (10 atoms, 324 k-points, bands at 63 k-points): 24 s on 4 vCPUs (AMD EPYC).", "r²SCAN single point with band energies, 4 runs (10 atoms, 324 k-points): from 10 s (bands at 135 k-points) to 18 s (bands at 320 k-points) on 16 vCPUs (AMD EPYC), summing to 58 s.", "BoltzTraP2, band interpolation and Boltzmann transport, 3 runs (10 atoms): from 10 s (7 bands, 63 irreducible k-points) to 13 s (10 bands, 312 irreducible k-points) on 4 vCPUs (AMD EPYC), summing to 33 s.", "Together these used 19 vCPU-minutes."]}}